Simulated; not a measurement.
{"formula": "Cs4CuAgP2", "space_group": "C2/m", "property": "relaxed structure and formation energy", "method": {"name": "r²SCAN+rVV10", "program": "dft"}, "notes": ["A learned potential took the relaxation's first steps, and DFT finished it. No distortion of lower symmetry was looked for, except any that an order of spins or orbitals brings, so the crystal may be unstable against one.", "The hull is built from a list of measured and predicted phases of these elements, in the same method. Most of those were relaxed by a learned potential and then loosely by DFT, which in a few left the potential's cell as it was.", "In our tests the cohesive energies of 22 transition metals missed by 0.4 eV per atom on average, and a compound carries its elements' errors in proportion.", "The formation energy is relative to bcc Cs, fcc Cu, fcc Ag and black P (measured enthalpies usually start from red P or else from white P, which lies higher).", "Our list of phases has no other structure of this formula, so none was compared."], "caution": "Some of these results are doubtful; see the notes after them.", "structure": {"cell": {"a": 7.687, "b": 10.932, "c": 6.252, "beta": 91.08}, "sites": [["Cs", "8j", 0.1474, 0.3304, 0.2505], ["Cu", "2a", 0, 0, 0], ["Ag", "2c", 0, 0, 0.5], ["P", "4i", 0.2244, 0, 0.2304]], "relaxed_in": "r²SCAN+rVV10", "before_relaxation": {"source": "a calculated one from the Open Quantum Materials Database", "space_group": "C2/m", "cell": {"a": 7.738, "b": 11.026, "c": 6.543, "beta": 90.51}, "sites": [["Cs", "8j", 0.1476, 0.3304, 0.2481], ["Cu", "2a", 0, 0, 0], ["Ag", "2c", 0, 0, 0.5], ["P", "4i", 0.2187, 0, 0.2295]]}}, "values": {"formation_energy_eV_per_atom": -0.43, "energy_above_hull_meV_per_atom": 2, "cohesive_energy_eV_per_atom": 2.62, "band_gap_eV": 1.04, "gap_is_direct": false, "least_direct_gap_eV": 1.19, "density_g_per_cm3": 4.84, "volume_Å3_per_atom": 32.83, "magnetic_order": "none", "dimensions_of_bonding": 3, "is_polar": false, "nearest_neighbours_Å": {"Cu–P": 2.23, "Ag–P": 2.43, "Cs–Ag": 3.61}, "neighbours": {"Cs": "2 Ag at 3.61 and 4.10 Å, 2 Cu at 3.66 and 4.09 Å, 4 P at 3.66 to 3.85 Å and 7 Cs at 3.71 to 4.23 Å", "Cu": "2 P at 2.23 Å (180° apart), 2 Ag at 3.13 Å and 8 Cs (4 at 3.66 and 4 at 4.09 Å)", "Ag": "2 P at 2.43 Å (180° apart), 2 Cu at 3.13 Å and 8 Cs (4 at 3.61 and 4 at 4.10 Å)", "P": "1 Cu at 2.23 Å, 1 Ag at 2.43 Å (Cu–P–Ag 84°) and 8 Cs at 3.66 to 3.85 Å"}, "lowest_mixture_of_other_formulas": [{"formula": "Cs2AgP", "space_group": "Cmcm", "share_of_atoms": 0.5, "formation_energy_eV_per_atom": -0.44, "structure_is_by_analogy": true}, {"formula": "Cs2CuP", "space_group": "Cmcm", "share_of_atoms": 0.5, "formation_energy_eV_per_atom": -0.424, "structure_is_by_analogy": true}], "energy_above_that_mixture_meV_per_atom": 2}, "notes_on_the_results": {"notes": ["No moments survive from a start with parallel spins.", "The band gap is indirect, from Γ to the zone-boundary point k = (0.5, 0.5, 0). The least direct gap lies at Γ. Here k is in the reciprocal axes of the conventional cell.", "At its size, the gap in r²SCAN+rVV10 is typically 20 to 40% too narrow, by our tests, and can be under half the real one."], "on_the_method": {"known_error": "On compounds with a large volume per atom in our tests, it missed measured formation enthalpies by 0.06 eV per atom and volumes by 1.7% on average. Its competing phases and elements may have used any of our builds. Put on one zero, their energies agreed within 0.13 meV per atom in nine of ten, but about one magnetic run in fifty ended in another state."}}, "run_times": {"relaxation_and_ground_state": ["The learned potential PET-MAD, first guess at the structure, which DFT may not use (8 atoms): 12 s on 4 vCPUs (Intel Xeon).", "r²SCAN+rVV10 single point, 2 runs (8 atoms): 12 s (36 k-points, spin-polarised) and 16 s (150 k-points) on 4 vCPUs.", "r²SCAN+rVV10 relaxation (8 atoms, 36 k-points, 5 steps): 14 s on 4 vCPUs (Intel Xeon).", "r²SCAN+rVV10 single point with band energies (8 atoms, 36 k-points, bands at 79 k-points): 11 s on 16 vCPUs (AMD EPYC).", "r²SCAN+rVV10 single point with band energies (8 atoms, 36 k-points, bands at 42 k-points): 13 s on 4 vCPUs (Intel Xeon).", "Together these used 7.4 vCPU-minutes."]}}